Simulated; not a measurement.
{"formula": "Li3PaHf2Se6", "space_group": "C2/m", "property": "electric field gradients and quadrupole couplings", "method": {"name": "r²SCAN", "program": "dft", "known_error": "In our tests on 74 crystals, none a known magnet or with a U, 83 quadrupole couplings lay typically 10% from the measured ones, but small ones can be far off, and in four salts with nearly degenerate d orbitals Fe's Mössbauer splittings were mostly 1.6 to 3 times too large."}, "notes": ["The gradients are for atoms at rest. Vzz is the tensor's principal value of largest size. A coupling is the size of eQVzz/h, for the isotope's tabulated quadrupole moment Q (Stone, IAEA, INDC(NDS)-0833, 2021). A site's number counts its element's sites in the structure's order.", "Spin–orbit coupling is left out, which can move the gradients at and beside Pa and Hf. In our tests it moved some heavy elements' by next to nothing, and Bi's in Bi₂Se₃ by over half.", "The gradients are those of the magnetic state, whose order, uneven filling of the orbitals or slight distortion can give a site a gradient or an asymmetry that the structure's symmetry forbids. Where it makes a site's atoms differ, the largest is given. An NQR line leaves out the hyperfine field of that order, which would split it.", "The remaining notes are on the crystal's structure and ground state.", "Few compounds of Pa have been made, so a missing competing phase is likelier than usual.", "A partly filled 5f shell has several states in r²SCAN, and a calculation can end in one that is up to 0.1 eV per atom above the lowest, with another gap and another ranking of the magnetic orders. In our tests, r²SCAN's volumes for metals with moments on uranium, plutonium or americium ran from 6% too small to 15% too large.", "The ground state's moments on protactinium are the spins alone, without the orbital moments that spin–orbit coupling brings. The real moments on protactinium, and their order, may be quite different, and in many such metals they vanish.", "DFT can miss strong correlation in the 5f bands of protactinium, so the real states at the Fermi level may be quite different.", "r²SCAN can give a metal moments that are too large, or that the real one lacks, and can choose the wrong order."], "caution": "Some of these results are doubtful; see the notes after them.", "structure": {"cell": {"a": 6.629, "b": 11.482, "c": 7.008, "beta": 108.24}, "sites": [["Li", "2a", 0, 0, 0], ["Li", "4g", 0, 0.3315, 0], ["Pa", "2d", 0, 0.5, 0.5], ["Hf", "4h", 0, 0.1552, 0.5], ["Se", "4i", 0.2414, 0, 0.7622], ["Se", "8j", 0.2445, 0.1764, 0.2529]], "relaxed_in": "r²SCAN", "starting_structure": "a calculated one from the Alexandria database"}, "values": {"sites": {"Li1": {"Vzz_1e21_V_per_m2": -0.06, "asymmetry": 0.02, "Vzz_axis": "towards a neighbouring Se", "isotope": "7Li", "quadrupole_coupling_size_MHz": 0.058, "highest_NQR_line_MHz": 0.029}, "Li2": {"Vzz_1e21_V_per_m2": 0.02}, "Pa": {"Vzz_1e21_V_per_m2": null}, "Hf": {"Vzz_1e21_V_per_m2": -4.33, "asymmetry": 0.25, "isotope": "177Hf", "quadrupole_coupling_size_MHz": 353, "highest_NQR_line_MHz": 75.2}, "Se1": {"Vzz_1e21_V_per_m2": -5.05, "asymmetry": 0.37}, "Se2": {"Vzz_1e21_V_per_m2": -6.59, "asymmetry": 0.3}}}, "ground_state": {"method": "r²SCAN", "program": "dft", "energy_above_hull_meV_per_atom": 49, "magnetic_order": "antiferromagnetic"}, "notes_on_the_results": {"notes": ["In 10²¹ V/m², Vzz comes out as −6.36 (asymmetry 0.06) at Pa. That isn't given as a value, since the f shell may be partly filled, and this calculation can't be relied on for which of its orbitals are filled.", "At Hf, Se1 and Se2, a coarser mesh of k-points may change the gradient by up to a quarter, or by 0.04 × 10²¹ V/m² where it is small.", "At Li2 the asymmetry comes out as 0.37, with Vzz towards a neighbouring Se, and 7Li's coupling and highest NQR line as 0.023 and 0.012 MHz. Only Vzz is given as a value, and it shows only that the gradient is near zero, since in a metal so small a one may be mostly the k-mesh's noise.", "The remaining notes are on the crystal's structure and ground state.", "Against the structure on which the magnetic orders were first compared, the lowest one's relaxation shifts atoms by up to 0.12 Å."]}, "run_times": {"this_property": ["r²SCAN single point with electric field gradients, 2 runs (24 atoms, spin-polarised): 62 s (180 k-points) and 2.0 min (384 k-points) on 16 vCPUs (AMD EPYC)."]}}